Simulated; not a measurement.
{"formula": "K3Ca2PaSe6", "space_group": "C2/m", "property": "effective masses", "method": {"name": "r²SCAN+rVV10 without spin–orbit coupling or phonons, as the bare bands' conductivity masses, averaged over each edge's carriers at 300 K", "program": "The DFT code and BoltzTraP2 26.3.1"}, "notes": ["A carrier's mass is the harmonic mean over directions.", "The distance to the next band is the least at one k-point, among the states within 0.1 eV of the edge.", "A density-of-states mass gives the effective density of states at 300 K, and can lie under the conductivity mass where a band isn't parabolic.", "Values are capped at 50 mₑ. A heavier mass is only rough, and the interpolation's noise can make it far too light.", "In reality an actinide's 5f bands are much changed by spin–orbit coupling and by correlation, which are left out, so the figures for any edge that is made of them are only a rough guide.", "Coordinates of k are in the reciprocal axes of the conventional cell.", "The remaining notes are on the crystal's structure and ground state.", "Few compounds of Pa have been made, so a missing competing phase is likelier than usual.", "The gap in r²SCAN+rVV10 is typically 20 to 30% too narrow, by our tests.", "With spin–orbit coupling a gap in r²SCAN+rVV10 is usually too narrow, so it needn't be nearer the real one than the gap without."], "caution": "Some of these results are doubtful; see the notes after them.", "structure": {"cell": {"a": 7.34, "b": 12.706, "c": 7.909, "beta": 108}, "sites": [["K", "2a", 0, 0, 0], ["K", "4g", 0, 0.328, 0], ["Ca", "4h", 0, 0.1661, 0.5], ["Pa", "2d", 0, 0.5, 0.5], ["Se", "4i", 0.2555, 0, 0.7095], ["Se", "8j", 0.2272, 0.3421, 0.7082]], "relaxed_in": "r²SCAN+rVV10", "starting_structure": "a calculated one from the Alexandria database"}, "values": {"electron_mass_mₑ": "over 50", "electron_masses_by_direction_mₑ": {"at 3° from the normal to the ab plane": "over 50", "across that direction": "over 50"}, "electron_density_of_states_mass_mₑ": 23, "effective_density_of_conduction_states_at_300_K_per_cm3": 2.8e+21, "conduction_bottom_at": "zone-boundary point k = (0, 1, 0.5)", "distance_to_the_next_conduction_band_eV": 0.15, "hole_mass_mₑ": 3.9, "hole_masses_by_direction_mₑ": {"at 7° from the normal to the bc plane": 2.6, "along b": 3.4, "at 7° from c": 12}, "hole_density_of_states_mass_mₑ": 9.6, "effective_density_of_valence_states_at_300_K_per_cm3": 7.4e+20, "valence_top_at": "near k = (0.43, 0.37, −0.31)", "distance_to_the_next_valence_band_eV": 0.0}, "ground_state": {"method": "r²SCAN+rVV10", "program": "dft", "energy_above_hull_meV_per_atom": 0, "magnetic_order": "none"}, "notes_on_the_results": {"notes": ["Electrons, whose edge lies at the zone-boundary point k = (0, 1, 0.5): 310 mₑ at 3° from the normal to the ab plane and 97 across that direction, with a harmonic mean of 130. Their density-of-states mass, with all bands and valleys, is 23.4 mₑ. At the edge's own wavevector, the next band lies 0.28 eV higher. Among the states within 0.1 eV of the edge, that vertical distance falls to about 0.15 eV.", "The valence band comes within 0.02 eV of its top at the zone-boundary point k = (0, 1, 0.5) too.", "With spin–orbit coupling the valence top is at Γ, so the holes' masses may differ from these."], "on_the_method": {"known_error": "We have no test on bands as narrow as its electrons' and holes', whose masses depend strongly on the functional, and whose real carriers often hop as small polarons."}}, "run_times": {"this_property": ["r²SCAN+rVV10 single point with band energies, 6 runs (12 atoms, 3×3×3 k-mesh): from 11 s (bands at 53 k-points) to 31 s (bands at 75 k-points) on 16 vCPUs, summing to 94 s.", "r²SCAN+rVV10 single point with band energies (12 atoms, 3×3×3 k-mesh, bands at 1 k-point): 17 s on 4 vCPUs (Intel Xeon).", "BoltzTraP2, band interpolation and Boltzmann transport (12 atoms, 12 bands, 642 irreducible k-points): 27 s on 4 vCPUs (Intel Xeon).", "Together these used 28 vCPU-minutes."]}}